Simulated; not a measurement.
{"formula": "SiC", "space_group": "P3m1", "property": "orbital make-up of the electronic states", "method": {"name": "r²SCAN, with Löwdin's projections of the states", "program": "our DFT code", "known_error": "In our tests on 61 crystals, our DFT code and VASP agreed within 0.05 eV on a centre and 1 point on a share nine times in ten, but another choice of orbitals often changes a share by 10 to 60% of itself, and typically moves a centre by 0.1 eV, or by 0.3 for an early metal's d and 0.7 for a metal's p."}, "notes": ["Our DFT code projects the states on free atoms' orbitals, made orthogonal by Löwdin's method, and our own script averages over energy, so counts and shares are approximate.", "A shell's centre is the mean energy of the middle 80% of its filled states, over all its element's atoms, and its marks are the means around their 10% and 90% points. Its count includes its share of the bonds, so a formally empty shell has one too.", "Energies are from the valence-band top, and states are counted down to −17 eV. A shell may have gaps between its marks, so its centre is a mean and needn't be a level. Weight in a distant band can pull a mark far out, and the centre too.", "The shares of the highest filled and the lowest empty state are means over any states that are degenerate with them. Those within 0.3 eV can differ, since a flatter band nearby can outweigh that state.", "The remaining notes are on the crystal's structure and ground state.", "The gap in r²SCAN is typically 20 to 30% too narrow, by our tests."], "caution": "Some of these results are doubtful; see the notes after them.", "values": {"filled_shells": {"Si 3p": {"electrons_per_atom": 2.0, "centre_eV": null, "lower_mark_eV": null, "upper_mark_eV": -1.8}, "C 2p": {"electrons_per_atom": 3.8, "centre_eV": -3.72, "lower_mark_eV": -7.8, "upper_mark_eV": -1.1}}, "shares_within_0.3_eV_of_the_valence_band_top_percent": {"C 2p": 89, "Si 3p": 7, "the rest": 4}, "shares_within_0.3_eV_of_the_conduction_band_bottom_percent": {"Si 3p": 49, "C 2p": 7, "the rest": 44}, "shares_of_the_highest_filled_state_percent": {"C 2p": 92, "Si 3p": 4, "the rest": 4}, "shares_of_the_lowest_empty_state_percent": {"Si 3p": 49, "C 2p": 5, "the rest": 46}}, "structure": {"cell": {"a": 3.078, "c": 98.218}, "sites": [["Si", "1a", 0, 0, 0], ["Si", "1a", 0, 0, 0.0513], ["Si", "1a", 0, 0, 0.1026], ["Si", "1a", 0, 0, 0.1539], ["Si", "1a", 0, 0, 0.2565], ["Si", "1a", 0, 0, 0.3078], ["Si", "1a", 0, 0, 0.4103], ["Si", "1a", 0, 0, 0.4616], ["Si", "1a", 0, 0, 0.5129], ["Si", "1a", 0, 0, 0.5898], ["Si", "1a", 0, 0, 0.6923], ["Si", "1a", 0, 0, 0.7437], ["Si", "1a", 0, 0, 0.8462], ["Si", "1a", 0, 0, 0.8975], ["Si", "1b", "1/3", "2/3", 0.0256], ["Si", "1b", "1/3", "2/3", 0.1282], ["Si", "1b", "1/3", "2/3", 0.1796], ["Si", "1b", "1/3", "2/3", 0.2309], ["Si", "1b", "1/3", "2/3", 0.3334], ["Si", "1b", "1/3", "2/3", 0.3847], ["Si", "1b", "1/3", "2/3", 0.4872], ["Si", "1b", "1/3", "2/3", 0.5385], ["Si", "1b", "1/3", "2/3", 0.6411], ["Si", "1b", "1/3", "2/3", 0.718], ["Si", "1b", "1/3", "2/3", 0.7949], ["Si", "1b", "1/3", "2/3", 0.8718], ["Si", "1b", "1/3", "2/3", 0.9487], ["Si", "1c", "2/3", "1/3", 0.0769], ["Si", "1c", "2/3", "1/3", 0.2052], ["Si", "1c", "2/3", "1/3", 0.2821], ["Si", "1c", "2/3", "1/3", 0.359], ["Si", "1c", "2/3", "1/3", 0.4359], ["Si", "1c", "2/3", "1/3", 0.5642], ["Si", "1c", "2/3", "1/3", 0.6154], ["Si", "1c", "2/3", "1/3", 0.6667], ["Si", "1c", "2/3", "1/3", 0.7693], ["Si", "1c", "2/3", "1/3", 0.8206], ["Si", "1c", "2/3", "1/3", 0.9231], ["Si", "1c", "2/3", "1/3", 0.9744], ["C", "1a", 0, 0, 0.0321], ["C", "1a", 0, 0, 0.0834], ["C", "1a", 0, 0, 0.1347], ["C", "1a", 0, 0, 0.2372], ["C", "1a", 0, 0, 0.2885], ["C", "1a", 0, 0, 0.391], ["C", "1a", 0, 0, 0.4423], ["C", "1a", 0, 0, 0.4936], ["C", "1a", 0, 0, 0.5705], ["C", "1a", 0, 0, 0.6731], ["C", "1a", 0, 0, 0.7244], ["C", "1a", 0, 0, 0.8269], ["C", "1a", 0, 0, 0.8782], ["C", "1a", 0, 0, 0.9808], ["C", "1b", "1/3", "2/3", 0.0064], ["C", "1b", "1/3", "2/3", 0.109], ["C", "1b", "1/3", "2/3", 0.1604], ["C", "1b", "1/3", "2/3", 0.2116], ["C", "1b", "1/3", "2/3", 0.3141], ["C", "1b", "1/3", "2/3", 0.3654], ["C", "1b", "1/3", "2/3", 0.4679], ["C", "1b", "1/3", "2/3", 0.5193], ["C", "1b", "1/3", "2/3", 0.6218], ["C", "1b", "1/3", "2/3", 0.6987], ["C", "1b", "1/3", "2/3", 0.7756], ["C", "1b", "1/3", "2/3", 0.8525], ["C", "1b", "1/3", "2/3", 0.9295], ["C", "1c", "2/3", "1/3", 0.0577], ["C", "1c", "2/3", "1/3", 0.1859], ["C", "1c", "2/3", "1/3", 0.2628], ["C", "1c", "2/3", "1/3", 0.3397], ["C", "1c", "2/3", "1/3", 0.4166], ["C", "1c", "2/3", "1/3", 0.5449], ["C", "1c", "2/3", "1/3", 0.5962], ["C", "1c", "2/3", "1/3", 0.6475], ["C", "1c", "2/3", "1/3", 0.75], ["C", "1c", "2/3", "1/3", 0.8013], ["C", "1c", "2/3", "1/3", 0.9039], ["C", "1c", "2/3", "1/3", 0.9552]], "relaxed_in": "r²SCAN", "starting_structure": "a calculated one from the Materials Project"}, "ground_state": {"method": "r²SCAN", "program": "our DFT code", "energy_above_hull_meV_per_atom": 0, "magnetic_order": "none"}, "notes_on_the_results": {"notes": ["Part of Si 3p lies far down, among the s bands, which pull its lower mark down to −13.2 eV, and can pull its centre too, which comes out at −6.25 eV, so neither is given as a value.", "The rest of the states lies in shells that aren't named, such as most elements' outer s, or in no orbital, as between the atoms. At the conduction-band bottom it is so large that the named shells are a poor description.", "The remaining notes are on the crystal's structure and ground state.", "Another structure of this formula is level with the crystal within the error of its estimate. The estimate rests on a stored DFT result in VASP's r²SCAN, shifted by a fit to the scale of our DFT code's r²SCAN. Only the shift depends on a structure that a learned potential relaxed."]}, "run_times": {"this_property": ["Our DFT code, r²SCAN single point with density of states (78 atoms, 300 k-points, 1,323-point k-mesh for the density of states): 16 min on 16 vCPUs (AMD EPYC)."]}}